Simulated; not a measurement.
{"formula": "Cs4SnGe3Br12", "space_group": "Im-3m", "property": "spin–orbit splittings at the band edges", "method": {"name": "r²SCAN with spin–orbit coupling", "program": "dft", "known_error": "In our tests on 11 semiconductors with no atom heavier than tellurium, r²SCAN's split-off energies were typically 5% under the measured ones (in Carrier and Wei, arXiv:cond-mat/0403409), while its gaps are usually too narrow, and its spin splittings have had only one test against measurement (Sakano et al., arXiv:1205.3005)."}, "notes": ["The bands, and so the gap, were made self-consistent with spin–orbit coupling, with no atom moved.", "The crystal has an inversion, which with time reversal keeps every level twofold, so no band's spins are split.", "The remaining notes are on the crystal's structure and ground state.", "With spin–orbit coupling a gap in r²SCAN+rVV10 is usually too narrow, so it needn't be nearer the real one than the gap without."], "caution": "The crystal's structure or ground state is in some doubt; see the notes after the results.", "structure": {"cell": {"a": 11.128}, "sites": [["Cs", "8c", 0.25, 0.25, 0.25], ["Sn", "2a", 0, 0, 0], ["Ge", "6b", 0, 0.5, 0.5], ["Br", "12d", 0.25, 0, 0.5], ["Br", "12e", 0.2565, 0, 0]], "relaxed_in": "r²SCAN+rVV10", "starting_structure": "a calculated one from the Alexandria database"}, "values": {"r²SCAN_gap_without_the_coupling_eV": 0.47, "r²SCAN_gap_with_the_coupling_eV": 0.28, "valence_top_at": "H", "conduction_bottom_at": "H", "valence_spin_splitting_meV": 0, "valence_spin_splitting_coefficient_α_eV_Å": 0, "conduction_split_off_energy_eV": 0.26, "conduction_spin_splitting_meV": 0, "conduction_spin_splitting_coefficient_α_eV_Å": 0}, "ground_state": {"method": "r²SCAN+rVV10", "program": "dft", "energy_above_hull_meV_per_atom": 17, "magnetic_order": "none"}, "notes_on_the_results": {"notes": ["Without the coupling, the conduction edge at H is a threefold level. With it, the edge there is twofold, counting spins, and a fourfold level lies 260 meV higher, which is the split-off energy.", "Without the coupling, the valence edge isn't a threefold level that lies clear of the other bands, so it gets no split-off energy.", "The remaining notes are on the crystal's structure and ground state.", "In r²SCAN+rVV10, a gap as narrow as this crystal's is often half the real one, or less."]}, "run_times": {"this_property": ["r²SCAN single point, 2 runs (20 atoms): 15 s (3×3×3 k-mesh) and 23 s (4×4×4 k-mesh) on 4 vCPUs (Intel Xeon).", "r²SCAN single point with band energies (20 atoms, 32 k-points, bands at 19 k-points): 11 s on 16 vCPUs (Intel Xeon).", "r²SCAN single point with band energies (20 atoms, 32 k-points, bands at 2 k-points): 35 s on 4 vCPUs (Intel Xeon).", "r²SCAN+SOC single point with band energies (20 atoms, 3×3×3 k-mesh, with a search for the band edges over many further k-points): 26 s on 16 vCPUs (Intel Xeon).", "Together these used 15 vCPU-minutes."]}}